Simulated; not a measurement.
{"formula": "Sc2VInC", "space_group": "P4/mmm", "property": "relaxed structure and formation energy", "method": {"name": "r²SCAN", "program": "dft", "known_error": "On magnetic metals in our tests, it missed measured formation enthalpies by 0.08 eV per atom and volumes by 2% on average. Its competing phases and elements may have used any of our builds. Put on one zero, their energies agreed within 0.13 meV per atom in nine of ten, but about one magnetic run in fifty ended in another state."}, "notes": ["A learned potential took the relaxation's first steps, and DFT finished it. No distortion of lower symmetry was looked for, except any that an order of spins or orbitals brings, so the crystal may be unstable against one.", "The hull is built from a list of measured and predicted phases of these elements, in the same method. Most of those were relaxed by a learned potential and then loosely by DFT, which in a few left the potential's cell as it was.", "In our tests the cohesive energies of 22 transition metals missed by 0.4 eV per atom on average, and a compound carries its elements' errors in proportion.", "The states at the Fermi level are averaged over about 0.1 eV.", "Our list of phases has no other structure of this formula, so none was compared.", "r²SCAN can give a metal moments that are too large, or that the real one lacks, and can choose the wrong order."], "structure": {"cell": {"a": 4.575, "c": 4.076}, "sites": [["Sc", "2e", 0, 0.5, 0.5], ["V", "1a", 0, 0, 0], ["In", "1c", 0.5, 0.5, 0], ["C", "1b", 0, 0, 0.5]], "relaxed_in": "r²SCAN", "before_relaxation": {"source": "a calculated one from the Alexandria database", "space_group": "P4/mmm", "cell": {"a": 4.575, "c": 4.086}, "sites": [["Sc", "2e", 0, 0.5, 0.5], ["V", "1a", 0, 0, 0], ["In", "1c", 0.5, 0.5, 0], ["C", "1b", 0, 0, 0.5]]}}, "values": {"formation_energy_eV_per_atom": -0.643, "energy_above_hull_meV_per_atom": 46, "cohesive_energy_eV_per_atom": 5.19, "band_gap_eV": 0.0, "states_at_fermi_level_per_eV_per_atom": 0.28, "unenhanced_sommerfeld_coefficient_mJ_per_K2_per_mol_of_atoms": 0.66, "density_g_per_cm3": 5.21, "volume_Å3_per_atom": 17.06, "magnetic_order": "ferromagnetic", "kind_of_order_is_decided_in_this_method": true, "net_moment_μB_per_formula_unit": 1.85, "dimensions_of_bonding": 3, "is_polar": false, "nearest_neighbours_Å": {"V–C": 2.04, "Sc–C": 2.29, "Sc–In": 3.06}, "neighbours": {"Sc": "2 C at 2.29 Å (180° apart), 4 V at 3.06 Å, 4 In at 3.06 Å and 4 Sc at 3.24 Å", "V": "2 C at 2.04 Å (180° apart), 8 Sc at 3.06 Å and 4 In at 3.24 Å", "In": "8 Sc at 3.06 Å and 4 V at 3.24 Å [cuboctahedron]", "C": "2 V at 2.04 Å (180° apart) and 4 Sc at 2.29 Å [CV₂Sc₄ octahedron]"}, "lowest_mixture_of_other_formulas": [{"formula": "Sc3InC", "space_group": "Pm-3m", "share_of_atoms": 0.5, "formation_energy_eV_per_atom": -0.812, "structure_is_from": "the Materials Project"}, {"formula": "V2C", "space_group": "Pnma", "share_of_atoms": 0.3, "formation_energy_eV_per_atom": -0.572, "structure_is_by_analogy": true}, {"formula": "ScIn", "space_group": "P4/mmm", "share_of_atoms": 0.2, "formation_energy_eV_per_atom": -0.556, "structure_is_from": "the Materials Project"}], "energy_above_that_mixture_meV_per_atom": 46}, "notes_on_the_results": {"notes": ["The formation energy is relative to hcp Sc (ferromagnetic in r²SCAN, unlike the real metal; the moments lower that metal by about 40 meV per Sc atom), bcc V, tetragonal In and graphite.", "The V₂C in the mixture lies 9 meV per atom below a measured form, which is in space group Pbcn (COD 1533881).", "Its electrons could fill whole bands, but these overlap the next by at least 1.12 eV."]}, "run_times": {"relaxation_and_ground_state": ["The learned potential PET-OMat, first guess at the structure, which DFT may not use (5 atoms): 9 s on 4 vCPUs (AMD EPYC).", "r²SCAN single point, 14 runs: from 5 s (5 atoms, 108 k-points, spin-polarised) to 28 s (10 atoms, 8×8×8 k-mesh, spin-polarised) on 4 vCPUs, summing to 3.4 min.", "r²SCAN single point, 2 runs (spin-polarised): 10 s (10 atoms, 512 k-points) and 12 s (20 atoms, 160 k-points, light settings) on 16 vCPUs (AMD EPYC).", "r²SCAN relaxation (5 atoms, 432 k-points, spin-polarised, 5 steps): 15 s on 4 vCPUs (AMD EPYC).", "r²SCAN relaxation, 2 runs (10 atoms, spin-polarised): 10 s (6×6×6 k-mesh, 6 steps) and 12 s (216 k-points, 5 steps) on 16 vCPUs (AMD EPYC).", "r²SCAN single point with band energies (5 atoms, 1,008 k-points, bands at 229 k-points, spin-polarised): 8 s on 16 vCPUs (AMD EPYC).", "Together these used 29 vCPU-minutes."]}}